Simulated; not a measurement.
{"material": "amorphous Zr₅₄La₄₆ oxynitride with 11% N", "nominal_atomic_percent": {"La": 17.18, "N": 6.89, "O": 55.76, "Zr": 20.17}, "how_its_cells_were_made": "The learned potential PET-MAD-S 1.6 cooled 6 melts of about 100 atoms (starting temperature 4100 to 4300 K) at 89 to 95 K/ps, with its pressure corrected to DFT's, to 45% of their starting temperature, and then to 300 K in a few ps. VASP, in r²SCAN+rVV10 without spin, then relaxed each glass's atoms and volume at 0 K. Springs kept the hot anions from pairing. So fast a quench leaves more disorder than a real glass has, and the composition may really crystallise or unmix.", "cell": "Number 3 of 6. One cell's values scatter about the glass's.", "atoms_in_the_cell": {"La": 17, "N": 7, "O": 55, "Zr": 20}, "structure": {"method": "A learned potential's quench, last relaxed in r²SCAN+rVV10 by our DFT code.", "cubic_cell_side_angstrom": 11.252, "positions_angstrom": {"La": [[5.25, 6.37, 10.97], [8.44, 8.5, 4.97], [5.01, 1.24, 0.1], [5.09, 9.87, 4.89], [5.83, 9.66, 8.61], [4.96, 2.06, 6.49], [6.18, 9.39, 1.68], [2.61, 4.18, 1.08], [8.59, 6.51, 8.21], [10.6, 9.92, 8.22], [2.67, 0.76, 3.14], [8.64, 4.56, 0.21], [0.41, 6.85, 10.32], [10.48, 3.26, 8.35], [2.88, 4.18, 8.68], [10.72, 10.05, 1.81], [3.22, 6.36, 4.35]], "N": [[10.45, 3.03, 4.58], [10.46, 4.58, 1.82], [3.45, 3.66, 4.85], [8.16, 10.69, 8.92], [0.79, 5.56, 4.7], [8.13, 1.99, 5.52], [7.12, 2.71, 11.1]], "O": [[10.06, 5.26, 9.63], [5.42, 5.54, 4.81], [4.51, 7.02, 8.57], [1.46, 2.98, 2.96], [2.65, 6.4, 11.15], [4.75, 5.16, 2.29], [10.13, 10.96, 10.83], [4.01, 2.46, 1.98], [4.31, 7.73, 6.08], [6.47, 7.9, 3.68], [7.16, 3.76, 3.54], [2.64, 0.85, 11.09], [10.0, 2.39, 10.67], [4.51, 3.97, 10.47], [4.42, 7.86, 1.42], [7.18, 10.54, 3.85], [1.17, 1.48, 5.57], [5.5, 1.63, 4.18], [7.08, 5.3, 9.63], [9.22, 10.53, 5.95], [7.17, 6.15, 1.23], [1.68, 6.27, 8.22], [2.25, 8.6, 3.49], [8.09, 2.33, 8.52], [1.15, 0.21, 9.04], [10.27, 1.13, 7.3], [1.49, 8.7, 9.19], [6.79, 8.35, 10.39], [0.36, 10.83, 3.92], [1.92, 6.03, 2.41], [8.68, 5.97, 4.03], [10.52, 8.2, 3.8], [6.24, 11.08, 6.67], [7.36, 5.04, 6.56], [1.05, 4.08, 7.03], [5.04, 4.28, 7.66], [3.41, 10.01, 8.02], [7.17, 11.13, 0.24], [1.76, 7.66, 6.06], [1.75, 9.54, 0.59], [0.5, 1.1, 1.48], [5.48, 1.56, 8.97], [9.74, 8.17, 9.68], [9.41, 1.06, 3.01], [3.47, 0.15, 5.51], [1.3, 3.24, 10.27], [4.55, 10.17, 10.57], [8.67, 9.11, 1.41], [10.27, 7.74, 6.74], [4.46, 10.66, 2.69], [0.82, 10.18, 6.47], [9.84, 4.94, 6.78], [0.17, 7.54, 1.33], [6.97, 7.79, 6.96], [2.98, 2.06, 7.66]], "Zr": [[2.17, 0.36, 7.05], [10.45, 0.93, 5.21], [2.87, 7.94, 7.76], [5.66, 6.16, 6.76], [0.33, 6.09, 6.58], [10.75, 2.7, 2.56], [8.63, 4.14, 5.19], [2.61, 10.28, 10.15], [6.27, 3.42, 9.33], [4.95, 3.51, 3.49], [8.47, 9.37, 10.7], [6.77, 5.98, 3.15], [8.35, 1.18, 10.37], [7.48, 1.27, 3.78], [0.61, 1.36, 10.77], [1.37, 3.51, 5.05], [8.08, 0.62, 7.19], [0.78, 9.0, 4.82], [11.06, 6.2, 2.89], [2.45, 7.85, 1.47]]}}, "density": {"method": "The volume that VASP's r²SCAN+rVV10 gave after the learned potential's quench.", "known_error": "It was 4% from the measured density (root mean square) in 45 oxide glasses and dense films.", "g_per_cm3": 6.02}, "thermal_conductivity": {"method": "Calculated by the harmonic theory of Allen and Feldman, in r²SCAN+rVV10 without spin, by our plane-wave PAW DFT code. That relaxed the cell's atoms again at its volume, to 0.003 eV/Å, and found its force constants by perturbation theory, at 500 eV and Γ. They were interpolated to 4×4×4 wavevectors, with the long-ranged forces of the Born charges. A mode's diffusivity sums its couplings to the others by the heat flux, and we gave that sum's delta function a Gaussian's standard deviation of 0.98 meV, which is four spacings of the lower half of the modes. The modes have Bose–Einstein statistics, and the structure is frozen at every temperature. Anharmonicity, the long free paths of sound waves, any electrons' heat and a film's interfaces are left out.", "known_error": "It usually reads low, and it failed its check on films. For about 55 bulk oxide glasses at room temperature, it gave a median 0.8 of the measured value, and 0.65 to 1.1 for eight in ten. About a quarter of those were measured as diffusivities, which we multiplied by our own heat capacities. For 19 oxide and nitride films the median was 0.8 too, but that range was 0.5 to 1.6, and it predicted the changes between one laboratory's films no better than assuming none. In–Zn and In–Ga–Zn oxides read 0.45 to 0.75, and no oxide of Hf or Zr could be checked. Other temperatures are nearly unchecked, and the cold values can be much lower still, as Si₃N₄'s was at 100 K.", "at_300_k_w_per_m_k": 0.849, "along_x_y_and_z_at_300_k_w_per_m_k": [0.925, 0.82, 0.801], "by_temperature_w_per_m_k": {"100 K": 0.445, "150 K": 0.609, "200 K": 0.722, "250 K": 0.798, "300 K": 0.849, "400 K": 0.909, "500 K": 0.942, "600 K": 0.961}}, "dielectric_response": {"method": "Perturbation theory in r²SCAN+rVV10 by our DFT code, on a shifted 2×2×2 mesh, with the ions' part from the harmonic modes at Γ. One soft mode can dominate that part in a cell.", "known_error": "These weren't themselves checked against measurements. In 356 oxide cells both constants were a median 2% above those of a method in VASP, whose static constant erred by about 25% against measured oxides. That one was 1.6 to 1.8 times too high for five of nine films with much La or Zr, and only 0.4 to 0.6 of the four highest measured constants, those of Nb₂O₅, SrTa₂O₆, LaLuO₃ and a bismuth borate.", "electronic_dielectric_constant": 4.89, "static_dielectric_constant": 28.9, "mean_born_charges_e": {"La": 4.26, "N": -3.23, "O": -2.67, "Zr": 4.85}}, "run_times": ["r²SCAN+rVV10 relaxation, perturbation theory with a field and Allen–Feldman sums in our DFT code (99 atoms): 583 s on 16 vCPUs (AMD EPYC)."]}